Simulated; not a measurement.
{"formula": "Na2CePrS4", "space_group": "P2/m", "property": "effective masses", "method": {"name": "r²SCAN without spin–orbit coupling or phonons, as the bare bands' conductivity masses, averaged over each edge's carriers at 300 K", "program": "Our DFT code and BoltzTraP2 26.3.1", "known_error": "We have no test on magnets or on bands as narrow as its holes', whose masses depend strongly on the functional, and whose real carriers often hop as small polarons."}, "notes": ["A carrier's mass is the harmonic mean over directions.", "The distance to the next band is the least at one k-point, among the states within 0.1 eV of the edge.", "A density-of-states mass is that of one band with both spins which would hold as many carriers.", "Real 4f levels, which are left out, can lie within the gap, and then take the place of a band edge.", "The moments are held in their order, which a real crystal may have lost at 300 K. Another order, even of nearly the same energy, can halve or double a heavy mass.", "Values are capped at 50 mₑ. A heavier mass is only rough, and the interpolation's noise can make it far too light.", "Coordinates of k are in the reciprocal axes of the conventional cell.", "The remaining notes are on the crystal's structure and ground state.", "Pr is calculated as trivalent, with its 4f electrons held in the core, so their moment and levels are left out. Its PAW file is pslibrary's, regenerated with an added f projector that was set by agreement with VASP.", "r²SCAN leaves the 4f electron of trivalent Ce at the Fermi level, which can make an insulator a metal. A partly filled 4f shell has several states in r²SCAN, and a calculation can end in one that is up to 0.1 eV per atom above the lowest.", "Beside the open 4f shell of trivalent Ce, Eu or Yb, the gap in r²SCAN usually opens at the 4f levels, and was 4 to 8 times too narrow in our tests on five oxides.", "r²SCAN can choose the wrong magnetic order, or give one to a crystal that really has none."], "caution": "Some of these results are doubtful; see the notes after them.", "structure": {"cell": {"a": 7.058, "b": 4.164, "c": 7.211, "beta": 109.9}, "sites": [["Na", "1a", 0, 0, 0], ["Na", "1f", 0, 0.5, 0.5], ["Ce", "1e", 0.5, 0.5, 0], ["Pr", "1g", 0.5, 0, 0.5], ["S", "2m", 0.2643, 0, 0.7554], ["S", "2n", 0.2634, 0.5, 0.2537]], "relaxed_in": "r²SCAN", "starting_structure": "a calculated one from the Alexandria database"}, "values": {"electron_mass_mₑ": 0.92, "electron_masses_by_direction_mₑ": {"along b": 0.84, "at 8° from the normal to the bc plane": 0.87, "at 8° from c": 1.1}, "electron_density_of_states_mass_mₑ": 1.0, "effective_density_of_conduction_states_at_300_K_per_cm3": 2.6e+19, "conduction_bottom_at": "zone-boundary point k = (0.5, 0.5, −0.5)", "distance_to_the_next_conduction_band_of_its_spin_eV": 0.0, "distance_to_the_conduction_bottom_of_the_other_spin_eV": 0.08, "hole_mass_mₑ": "over 50", "hole_masses_by_direction_mₑ": {"along b": 19, "at 6° from a": "over 50", "at 6° from the normal to the ab plane": "over 50"}, "hole_density_of_states_mass_mₑ": 15, "effective_density_of_valence_states_at_300_K_per_cm3": 1.4e+21, "valence_top_at": "zone-boundary point k = (0, 0.5, 0.5)", "distance_to_the_next_valence_band_of_its_spin_eV": 1.91, "distance_to_the_valence_top_of_the_other_spin_eV": 1.96}, "ground_state": {"method": "r²SCAN", "program": "our DFT code", "energy_above_hull_meV_per_atom": 0, "magnetic_order_without_the_4f_moments_of_Pr": "ferromagnetic", "kind_of_order_is_decided_in_this_method": false}, "notes_on_the_results": {"notes": ["The valence band comes within 0.02 eV of its top at the zone-boundary point k = (0.5, 0.5, −0.5) too.", "Holes, whose edge lies at the zone-boundary point k = (0, 0.5, 0.5): 18.8 mₑ along b, 310 at 6° from a and 1200 at 6° from the normal to the ab plane, with a harmonic mean of 52. Their band comes within 0.02 eV of that edge at the zone-boundary point k = (0.5, 0.5, −0.5), where the gap counts as direct. Their density-of-states mass, that of one band with both spins which would hold as many carriers as all their valleys do, is 14.8 mₑ. At the edge's own wavevector, the next band of its spin lies 2.32 eV lower. Among the states within 0.1 eV of the edge, that vertical distance falls to about 1.91 eV. The other spin's edge lies about 1.96 eV lower.", "The gap of these bands, 0.73 eV, is well under HSE06's, 2.82, so their edges may be other states than the real ones, or have other shapes.", "The conduction band may be cerium's 4f, which r²SCAN misplaces.", "The remaining notes are on the crystal's structure and ground state.", "The magnetic order is undecided, since the lowest states are too close to rank with confidence."]}, "run_times": {"this_property": ["Our DFT code, r²SCAN single point with band energies, 5 runs (8 atoms, 224 k-points, spin-polarised): from 35 s to 93 s (both of those: bands at 320 k-points) on 16 vCPUs (Intel Xeon), summing to 4.6 min.", "BoltzTraP2, band interpolation and Boltzmann transport (8 atoms, 8 bands, 594 irreducible k-points): 11 s on 4 vCPUs (AMD EPYC).", "Together these used 75 vCPU-minutes."]}}